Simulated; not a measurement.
{"formula": "Sr3La4Se8", "space_group": "C2/m", "property": "electric field gradients and quadrupole couplings", "method": {"name": "r²SCAN+rVV10", "program": "dft", "known_error": "In our tests on 74 crystals, 83 quadrupole couplings of various elements lay typically 10% from the measured ones, and within 25% four times in five, though small ones can be far off."}, "notes": ["The gradients are for atoms at rest. Vzz is the tensor's principal value of largest size. A coupling is the size of eQVzz/h, for the isotope's tabulated quadrupole moment Q (Stone, IAEA, INDC(NDS)-0833, 2021). A site's number counts its element's sites in the structure's order."], "caution": "Some of these results are doubtful; see the notes after them.", "values": {"sites": {"Sr1": {"Vzz_1e21_V_per_m2": -0.59, "asymmetry": 0.41, "isotope": "87Sr", "quadrupole_coupling_size_MHz": 4.31, "highest_NQR_line_MHz": 0.709}, "Sr2": {"Vzz_1e21_V_per_m2": -1.01, "asymmetry": 0.99, "isotope": "87Sr", "quadrupole_coupling_size_MHz": 7.42, "highest_NQR_line_MHz": 1.13}, "La1": {"Vzz_1e21_V_per_m2": -2.37, "asymmetry": 0.74, "Vzz_axis": "at 17° to its shortest bond (to Se)", "isotope": "139La", "quadrupole_coupling_size_MHz": 11.8, "highest_NQR_line_MHz": 2.38}, "La2": {"Vzz_1e21_V_per_m2": -2.2, "asymmetry": 0.91, "Vzz_axis": "towards a neighbouring Se", "isotope": "139La", "quadrupole_coupling_size_MHz": 11.0, "highest_NQR_line_MHz": 2.14}, "La3": {"Vzz_1e21_V_per_m2": 1.46, "asymmetry": 0.85, "Vzz_axis": "towards a neighbouring Se", "isotope": "139La", "quadrupole_coupling_size_MHz": 7.26, "highest_NQR_line_MHz": 1.43}, "Se1": {"Vzz_1e21_V_per_m2": 1.55, "asymmetry": 0.86}, "Se2": {"Vzz_1e21_V_per_m2": -2.88, "asymmetry": 0.74}, "Se3": {"Vzz_1e21_V_per_m2": -2.85, "asymmetry": 0.32}, "Se4": {"Vzz_1e21_V_per_m2": -2.91, "asymmetry": 0.33}}}, "structure": {"cell": {"a": 12.24, "b": 12.26, "c": 8.661, "beta": 134.78}, "sites": [["Sr", "2a", 0, 0, 0], ["Sr", "4e", 0.25, 0.25, 0], ["La", "2b", 0, 0.5, 0], ["La", "2d", 0, 0.5, 0.5], ["La", "4f", 0.25, 0.25, 0.5], ["Se", "4g", 0, 0.2512, 0], ["Se", "4h", 0, 0.2531, 0.5], ["Se", "4i", 0.2536, 0, 0.5041], ["Se", "4i", 0.2596, 0, 0.0115]], "relaxed_in": "r²SCAN+rVV10", "starting_structure": "a calculated one from the Alexandria database"}, "ground_state": {"method": "r²SCAN+rVV10", "program": "dft", "energy_above_hull_meV_per_atom": 69, "magnetic_order": "none"}, "notes_on_the_results": {"notes": ["At Sr1, Sr2, Se1, Se2, Se3 and Se4, a coarser mesh of k-points may change the gradient by up to a quarter, or by 0.04 × 10²¹ V/m² where it is small.", "Where the asymmetry is near 1, Vzz's sign and axis say little."]}, "run_times": {"this_property": ["r²SCAN+rVV10 single point with electric field gradients, 2 runs (15 atoms): 19 s (192 k-points) and 39 s (432 k-points) on 16 vCPUs (AMD EPYC)."]}}